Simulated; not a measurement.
{"formula": "Cr5B3", "space_group": "I4/mcm", "property": "lattice thermal conductivity", "of": {"temperature_K": 300}, "method": {"name": "the phonons' Boltzmann equation with three-phonon, four-phonon and isotope scattering but none by electrons, and wave-like tunnelling between branches, on forces from r²SCAN", "program": "The DFT code, phono3py 4.13 and FourPhonon 1.3, with our own scripts for the force constants", "known_error": "In our test on six metals, against the lattice's part in published calculations that have the electrons' scattering, three came within 15% and three were about 2 to 4 times too high, and four carbides and nitrides that we checked for their high values were 4 to 9 times too high."}, "notes": ["The conductivity is a mean over directions, for the perfect lattice as it is at 0 K, whether or not that survives to this temperature.", "The force constants were fitted to the forces in 68 randomly displaced supercells, without the long-range forces of Born charges, which need a gap.", "In r²SCAN the crystal has no gap, or one of under 0.1 eV. Heat that electrons carry, which is most of a good metal's, is left out, and so is their scattering of phonons. In our test, InAs, InSb and black phosphorus, whose calculated gaps are under 0.1 eV, came within 13% of their measured conductivities. Cu, TiC and θ-TaN came within 15% of the lattice's part in published calculations that have that scattering, but W was 4 times as high. Al was about 2 to 3.5 times as high as published even without it. TiN, HfN, TaC and NbC, which were checked for their high values, were 4 to 9 times as high as published lattice parts.", "The strongest bonds set the cubic forces' share, which says little of a loosely held atom.", "The carriers' medians are weighted by the heat that each mode carries, and that of the free path needn't be the product of the other two. These medians follow whichever modes still carry the heat, so more scattering can raise them.", "Branches are counted from the lowest at each wavevector.", "The phonons' mesh has 490 wavevectors, and a listed mode's share of the heat is that of all its equivalent wavevectors together. The modes nearest Γ also stand for the longer waves that the mesh misses, so their shares, and those of the lowest frequencies, depend on the mesh.", "Tunnelling between branches is in the conductivity, and is left out of the shares of the heat and of the medians. Tunnelling isn't calculated again for any figure in grains, with one isotope or without four-phonon scattering.", "The grains' walls are taken to scatter every phonon.", "The heat capacity and the diffusivity too are the vibrations' alone.", "The supercells' electrons are smeared by 0.2 eV, which weakens any anomaly that comes from the Fermi surface.", "Wavevectors q are in the reciprocal axes of the conventional cell.", "The remaining notes are on the crystal's structure and ground state.", "r²SCAN puts the magnetic metals Cr, Fe and Co too low in energy beside many of their compounds, so one that has been made can seem unstable, most of all where that element is among its competing phases."], "caution": "Some of these results are doubtful; see the notes after them.", "values": {"conductivity_W_per_m_K": 53, "conductivity_by_axis_W_per_m_K": {"a": 58, "b": 58, "c": 44}, "isotopically_pure_conductivity_W_per_m_K": 58, "conductivity_in_100_nm_grains_W_per_m_K": 22, "lattice_thermal_diffusivity_mm2_per_s": 16, "isochoric_heat_capacity_MJ_per_m3_K": 3.38, "heat_carriers": {"median_free_path_nm": 150, "median_speed_km_per_s": 4.8, "median_lifetime_ps": 32, "percent_of_heat_capacity_that_carries_half_the_heat": 1.6}, "frequency_below_which_heat_is_carried_cm-1": {"50%": 150, "90%": 210}, "percent_of_heat_by_frequency_cm-1": {"0 to 100": 15, "100 to 125": 16, "125 to 150": 17, "150 to 175": 22, "175 to 200": 16, "200 to 225": 6, "225 to 250": 3, "over 250": 4}, "percent_of_heat_by_branch": {"1": 20, "2": 27, "3": 36, "4": 7, "5": 1, "6": 2, "7 to 48": 8}, "modes_that_carry_the_most_heat": [{"branch": 3, "at": "q = (1/7, 1/7, 1/5)", "equivalent_wavevectors": 8, "frequency_cm-1": 128, "speed_km_per_s": 8.2, "lifetime_ps": 49, "percent_of_heat": 4.0}, {"branch": 3, "at": "q = (1/7, 0, 1/5)", "equivalent_wavevectors": 8, "frequency_cm-1": 104, "speed_km_per_s": 8.8, "lifetime_ps": 31, "percent_of_heat": 3.3}, {"branch": 3, "at": "q = (1/7, 0, 0)", "equivalent_wavevectors": 4, "frequency_cm-1": 83, "speed_km_per_s": 9.1, "lifetime_ps": 42, "percent_of_heat": 3.1}, {"branch": 3, "at": "q = (2/7, 1/7, 1/5)", "equivalent_wavevectors": 16, "frequency_cm-1": 179, "speed_km_per_s": 6.8, "lifetime_ps": 33, "percent_of_heat": 3.0}, {"branch": 3, "at": "q = (1/7, 1/7, 0)", "equivalent_wavevectors": 4, "frequency_cm-1": 113, "speed_km_per_s": 8.5, "lifetime_ps": 46, "percent_of_heat": 2.4}, {"branch": 3, "at": "q = (2/7, 0, 1/5)", "equivalent_wavevectors": 8, "frequency_cm-1": 167, "speed_km_per_s": 7.3, "lifetime_ps": 43, "percent_of_heat": 2.3}, {"branch": 3, "at": "q = (2/7, 1/7, 0)", "equivalent_wavevectors": 8, "frequency_cm-1": 171, "speed_km_per_s": 7.2, "lifetime_ps": 44, "percent_of_heat": 2.3}, {"branch": 3, "at": "q = (1/7, 1/7, 2/5)", "equivalent_wavevectors": 8, "frequency_cm-1": 160, "speed_km_per_s": 7.1, "lifetime_ps": 45, "percent_of_heat": 2.2}], "heat_capacity_weighted_anharmonic_linewidth_percent_of_frequency": 0.31, "cubic_forces_at_classical_thermal_displacements_percent_of_harmonic": 11, "four_phonon_percent_of_heat_carrying_phonons_scattering": 4, "tunnelling_percent_of_conductivity": 1}, "measured": ["Measured: thermal conductivity 15.8 W/(m K) (293 K).", "Measured: thermal conductivity 15.8 W/(m K) (Cr5B3 type)."], "structure": {"cell": {"a": 5.41, "c": 9.862}, "sites": [["Cr", "4c", 0, 0, 0], ["Cr", "16l", 0.1714, 0.6714, 0.1459], ["B", "4a", 0, 0, 0.25], ["B", "8h", 0.3819, 0.8819, 0]], "relaxed_in": "r²SCAN", "starting_structure": "a calculated one from the Materials Project"}, "ground_state": {"method": "r²SCAN", "program": "dft", "energy_above_hull_meV_per_atom": 39, "magnetic_order": "none"}, "notes_on_the_results": {"notes": ["Its phonons live so long that scattering by electrons, which is left out, may well dominate. So the conductivity may be several times too high, and fall too fast with temperature.", "The conductivity would be 4% higher without four-phonon scattering, and 2% higher in the relaxation-time approximation.", "Our own correction for the longest sound waves, which phono3py's mesh samples poorly, gives 10% of the conductivity.", "A separate calculation of its harmonic spectrum, by frozen waves, found no imaginary mode at its own wavevectors."]}, "run_times": {"this_property": ["Drawing of randomly displaced supercells: 2 s on 4 vCPUs (AMD EPYC).", "r²SCAN single point, 72 runs: from 18 s (48 atoms, 32 k-points) to 3.0 min (80 atoms, 72 k-points) on 16 vCPUs, summing to 58 min.", "phono3py and FourPhonon, phonon Boltzmann transport with three-phonon scattering and randomly sampled four-phonon processes, after a fit of force constants to given forces (16 atoms, 490 three-phonon q-points): 3.8 min on 16 vCPUs (AMD EPYC).", "Together these used 16 vCPU-hours."]}}